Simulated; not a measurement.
{"formula": "La2AuAl3", "space_group": "Fmmm", "property": "plasma frequency and Fermi velocity", "method": {"name": "r²SCAN", "program": "The DFT code and BoltzTraP2 26.3.1", "known_error": "In our tests on 28 metals, its plasma frequencies missed the measured ones by 13% in the median and were mostly too high, most of all in the magnets Fe and FeSn, at 1.7 and 2.6 times the measured."}, "notes": ["BoltzTraP2 interpolated the bands from 2116 irreducible k-points. The sums over the Fermi surface are at 300 K, without spin–orbit coupling. The plasma frequency is Drude's, unscreened. All electrons are taken to have one mean free path λ, which isn't calculated. Correlations that make electrons heavier are left out."], "values": {"plasma_frequency_eV": 2.82, "rms_fermi_velocity_1e5_m_per_s": 3.28, "resistivity_times_mean_free_path_1e-16_ohm_m2": 21.6, "lowest_plasma_frequency_eV": 2.28, "highest_plasma_frequency_eV": 3.39, "resistivity_times_mean_free_path_along_best_axis_1e-16_ohm_m2": 14.5, "resistivity_times_mean_free_path_along_worst_axis_1e-16_ohm_m2": 34.7}, "structure": {"cell": {"a": 8.244, "b": 9.142, "c": 15.848}, "sites": [["La", "8f", 0.25, 0.25, 0.25], ["La", "8g", 0.2407, 0, 0], ["Au", "8i", 0, 0, 0.1685], ["Al", "8i", 0, 0, 0.3347], ["Al", "16m", 0, 0.2481, 0.4163]], "relaxed_in": "r²SCAN", "starting_structure": "a calculated one from the Alexandria database"}, "ground_state": {"method": "r²SCAN", "program": "dft", "energy_above_hull_meV_per_atom": 48, "magnetic_order": "none"}, "notes_on_the_results": {"notes": ["The plasma frequency is 3.39 eV along a, 2.67 along b and 2.28 along c, with a root mean square of 2.82. On their own k-mesh, these sums have 0.70 states per eV and atom at the Fermi level.", "The resistivity times λ is 14.5 × 10⁻¹⁶ Ω m² along a, 24.4 along b and 34.7 along c, with a harmonic mean of 21.6.", "The remaining notes are on the crystal's structure and ground state.", "Another structure of this formula, one from Alexandria in space group P6_3/mmc, lies 10 meV per atom below the crystal."]}, "run_times": {"this_property": ["r²SCAN single point with band energies, 10 runs (12 atoms, 189 k-points): from 9 s (bands at 54 k-points) to 54 s (bands at 1,058 k-points) on 16 vCPUs (AMD EPYC), summing to 5.3 min.", "BoltzTraP2, band interpolation and Boltzmann transport, 5 runs (12 atoms, 8 bands): from 2 s (54 irreducible k-points) to 21 s (2,116 irreducible k-points) on 4 vCPUs (Intel Xeon), summing to 35 s.", "Together these used 87 vCPU-minutes."]}}